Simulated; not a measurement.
{"formula": "Mn2Sb3Te", "space_group": "Pm", "property": "altermagnetism and spin splitting", "method": {"name": "r²SCAN", "program": "dft", "known_error": "Its classing of a given order agreed with a second analysis for all 137 antiferromagnets in our tests, so it is as sure as the calculated order and structure."}, "notes": ["These values belong to the calculated collinear order, which may well not be the real one, and another order would have others.", "The values leave out spin–orbit coupling.", "The remaining notes are on the crystal's structure and ground state.", "r²SCAN can give a metal moments that are too large, or that the real one lacks, and can choose the wrong order.", "r²SCAN's large moments on Mn made several metals' volumes over 5% too large in our tests."], "caution": "The crystal's structure or ground state is in some doubt; see the notes after the results.", "values": {"is_altermagnet": false, "largest_spin_moment_within_a_sphere_μB": 3.82}, "structure": {"cell": {"a": 5.606, "b": 3.991, "c": 6.818, "beta": 89.47}, "sites": [["Mn", "1a", 0, 0, 0], ["Mn", "1b", 0.4921, 0.5, 0.4935], ["Sb", "1a", 0.1906, 0, 0.6275], ["Sb", "1a", 0.7976, 0, 0.3691], ["Sb", "1b", 0.7086, 0.5, 0.8543], ["Te", "1b", 0.3039, 0.5, 0.1232]], "relaxed_in": "r²SCAN", "starting_structure": "a calculated one from the Open Quantum Materials Database"}, "ground_state": {"method": "r²SCAN", "program": "dft", "energy_above_hull_meV_per_atom": 105, "magnetic_order": "antiferromagnetic", "kind_of_order_is_decided_in_this_method": false}, "notes_on_the_results": {"notes": ["In the calculated order, spins are parallel out to 3.99 Å, and opposed in all of the Mn1–Mn2 pairs at 4.80 Å and in half at 4.83 Å. An element's sites are numbered as they come in the structure. The real crystal's pattern can be another.", "It isn't an altermagnet, since a translation takes one spin's atoms to the other's, which makes the two spins' bands the same at every k-point. None of the orders that were searched is one.", "The remaining notes are on the crystal's structure and ground state.", "The magnetic order is undecided, since the lowest states are too close to rank with confidence."]}}